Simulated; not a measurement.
{"formula": "CoRu4Ga5", "space_group": "P4/mmm", "property": "Mössbauer parameters", "of": {"nucleus": "99Ru"}, "method": {"name": "r²SCAN", "program": "dft", "known_error": "In our tests its isomer shifts missed 11 measured ones by 0.06 mm/s on average, of a range of 1.9."}, "notes": ["The parameters are for atoms at rest. Velocities are for the γ ray of 89.4 keV. The coupling is eQVzz, for the excited level's tabulated quadrupole moment Q of +231 mb (Stone, IAEA, INDC(NDS)-0833, 2021). A site's number counts its element's sites in the structure's order.", "The hyperfine field rests on the calculated magnetic order, leaves out its orbital and dipolar parts, which can be as large, and isn't given as a value. In our tests on two oxides, with parallel spins, it was 0.9 and 2.9 times the measured one.", "The isomer shift is against Ru metal, from the density at the nucleus by a straight line that is fitted to the measured shifts of 11 sites. Four of those are complex ions, which we calculated in salts of our own choice. We haven't compared this nucleus's calculated couplings with measured ones.", "The gradients are those of the magnetic state, whose order, uneven filling of the orbitals or slight distortion can give a site a gradient or an asymmetry that the structure's symmetry forbids.", "The remaining notes are on the crystal's structure and ground state.", "r²SCAN puts the magnetic metals Cr, Fe and Co too low in energy beside many of their compounds, so one that has been made can seem unstable, most of all where that element is among its competing phases.", "r²SCAN can give a metal moments that are too large, or that the real one lacks, and can choose the wrong order."], "caution": "Some of these results are doubtful; see the notes after them.", "values": {"sites": {"Ru1": {"isomer_shift_mm_per_s": -0.57, "quadrupole_coupling_mm_per_s": -0.04, "Vzz_1e21_V_per_m2": -0.53, "asymmetry": 0.39, "Vzz_axis": "at right angles to c", "contact_hyperfine_field_T": null}, "Ru2": {"isomer_shift_mm_per_s": -0.58, "quadrupole_coupling_mm_per_s": 0.03, "contact_hyperfine_field_T": null}}, "mean_isomer_shift_mm_per_s": -0.58}, "structure": {"cell": {"a": 2.982, "c": 14.802}, "sites": [["Co", "1a", 0, 0, 0], ["Ru", "2g", 0, 0, 0.1934], ["Ru", "2g", 0, 0, 0.3982], ["Ga", "1d", 0.5, 0.5, 0.5], ["Ga", "2h", 0.5, 0.5, 0.094], ["Ga", "2h", 0.5, 0.5, 0.2962]], "relaxed_in": "r²SCAN", "starting_structure": "a calculated one from the Alexandria database"}, "ground_state": {"method": "r²SCAN", "program": "dft", "energy_above_hull_meV_per_atom": 35, "magnetic_order": "antiferromagnetic"}, "notes_on_the_results": {"notes": ["At Ru1, a coarser mesh of k-points changes the quadrupole coupling by 0.01 mm/s.", "At Ru1 the calculation gives a contact hyperfine field of size 3.5 T.", "At Ru2, a coarser mesh of k-points changes the quadrupole coupling by 0.01 mm/s.", "So its gradient, in 10²¹ V/m², isn't given as a value: Vzz = +0.44 along c and η = 0.48.", "At Ru2 the calculation gives a contact hyperfine field of size 0.3 T.", "By Löwdin's projections, Ru1's d orbitals hold 7.55 electrons, and dxy + dx²−y² − (dxz + dyz)/2 − dz² is +0.01, with z along the axis of Vzz; Ru2's d orbitals hold 7.53 electrons, and dxy + dx²−y² − (dxz + dyz)/2 − dz² is −0.02, with z along the axis of Vzz. These counts move charge from anions to cations, so they compare only between sites with like neighbours, and to about 0.03 electron. A positive imbalance makes Vzz more positive, but uneven p orbitals, which aren't counted, often outweigh it.", "The remaining notes are on the crystal's structure and ground state.", "In its magnetic order, a distortion strains the crystal by up to 0.4%, which is averaged out in the structure that is given."]}, "run_times": {"this_property": ["r²SCAN single point with electric field gradients, 2 runs (20 atoms, spin-polarised): 1.8 min (378 k-points) and 3.0 min (720 k-points) on 16 vCPUs (AMD EPYC).", "r²SCAN single point (20 atoms, 432 k-points, spin-polarised): 3.0 min on 16 vCPUs (AMD EPYC).", "Together these used 2.1 vCPU-hours."]}}